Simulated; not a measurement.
{"material": "amorphous TiO₂", "defect": "Mn in place of Ti", "method": "These results are calculated by density functional theory, in the hybrid HSE06 unless a key names another functional. The film is modelled by 6 periodic cells, with no surface, which were chosen from 8 for a low energy and a wide gap. First the learned potential PET-MAD-S 1.6 quenched them from the melt at about 50 K/ps, with springs to keep hot anions from pairing. r²SCAN then aged each by keeping whichever of over 100 local disturbances lowered it, and r²SCAN+rVV10 relaxed it to zero stress. Plain r²SCAN then relaxed its atoms once more. Each site is a random Ti atom of a cell. The film only relaxes about the defect, and isn't melted or annealed with it, so an impurity that was there during growth may be bonded otherwise. Our plane-wave PAW DFT code relaxed each charge at fixed volume and spin, first in r²SCAN (500 eV) from distorted starts and from the neighbouring charges' structures, and then in HSE06 (450 eV) from the best of those, at Γ. Spin–orbit coupling and zero-point motion are left out. Charged cells have Kumagai and Oba's correction, and vertical levels that of Gake et al., both in our own code, with the film's dielectric constants from perturbation theory in r²SCAN, at Γ in one to three of its cells.", "known_error": "In our tests, mostly on vacancies, H and main-group guests in oxides and nitrides, a site's thermodynamic level in HSE06 moved by 0.05 eV in VASP at the same structures (root mean square), by 0.2 in a cell four times as large, and by 0.2 with 60% more starts, which moved a mean of six sites by 0.1. Most hardly moved, and a few by 1 eV or more. Those starts moved HSE06's vertical levels by 0.4 eV, and formation energies in both HSE06 and r²SCAN by 0.2, apart from two sites in Si₃N₄. Where we compared them, HSE06's gaps of such cells lay from about 1.5 eV under measured ones (SiO₂ and AlN) to about 1 over (Nb₂O₅), so whether a level near an edge is in a real film's gap isn't settled.", "check_against_measurements": "In HSE06, eleven vertical levels in amorphous oxides were 0.9 eV from measured absorption, photoemission and detrapping energies (root mean square), which misses our bar of 0.6, though an absorption also has the attraction that these leave out. The error in a change was 1.2 eV, against 2.1 for predicting none. HSE06's thermodynamic levels in two silicate glasses failed against redox potentials in melts: under 80% of pairs were in order, and changes were worse than predicting none. A melt compensates each charge and these cells don't, and the errors follow the defect's charge, by about 1 eV for each unit.", "definitions": "A level is the Fermi level at which two relaxed charges are equal in energy, whatever barrier lies between them. A vertical level keeps the atoms of its first charge, and has no attraction between electron and hole. Each method's edges are its own highest filled and lowest empty levels of the same cell with nothing added. They can be tail states, and they and the film's own traps can lie on the miscoordinated atoms that a fast quench leaves. U is the level at which a charge gains an electron less that at which it loses one. It is given only at sites where every carrier is on or beside the defect, and the spin on the Mn changes in both steps with no bond between anions made or broken, so its mean needn't be the difference of the mean levels. A carrier counts as spread if under about half of it lies in a sphere of 15 atoms' volume. So small a cell can't hold a shallow, hydrogen-like state. A state with no unpaired electron is spin-restricted. Each method has its own state of each charge, which is the lowest that it found, except that one with a spread carrier has to be 0.7 eV lower to count, and one with a carrier trapped elsewhere 0.5 eV. Charges that weren't tried can be lower, as the film itself can trap further carriers. A bond is any contact within 0.45 Å of the covalent radii's sum that no third atom bridges at over 80°. Formation energies have the Fermi level at the method's own valence edge, and exchange atoms with δ-Mn and ω-Ti. They leave out what the glass itself gained, where undoing the defect shows a gain. If the Mn held all the change, its formal valence would be the charge plus 4. An atom's spin or share is that in its Voronoi cell.", "charges_tried": ["+1", "0", "−1", "−2"], "site": "6 of 6", "place_angstrom": [4.68, 1.02, -0.04], "bonds_of_the_Ti_that_was_there_in_r2scan": "O at 1.81, O at 1.87, O at 1.93, O at 2.00, O at 2.02, O at 2.05 Å", "the_host_cells_atoms_by_number_of_bonds_in_r2scan": {"O": {"2": 15, "3": 45, "4": 12}, "Ti": {"5": 8, "6": 23, "7": 5}}, "structure_before_relaxing_made_from_the_r2scan_host": {"lattice_angstrom": [[10.582, -0.169, -0.152], [-0.168, 10.951, 0.12], [-0.153, 0.122, 10.548]], "positions_angstrom": {"O1": [-0.01, 3.15, 8.22], "O2": [9.37, 5.27, 8.88], "O3": [4.66, -0.02, 1.69], "O4": [3.52, 3.83, 6.7], "O5": [1.16, 2.45, 2.52], "O6": [7.96, 3.39, 7.78], "O7": [9.93, 7.89, 6.51], "O8": [0.43, 7.26, 8.75], "O9": [1.83, 9.92, 9.15], "O10": [1.32, 9.81, 6.56], "O11": [4.61, 10.17, 10.16], "O12": [5.74, 5.97, 4.16], "O13": [5.62, 3.78, 8.56], "O14": [8.03, 3.57, 0.27], "O15": [0.67, 0.61, 4.63], "O16": [9.16, 1.46, 3.09], "O17": [7.42, 1.65, 5.21], "O18": [1.47, 5.74, 0.22], "O19": [4.72, 2.76, 0.78], "O20": [10.18, -0.33, 0.87], "O21": [1.76, 2.77, 5.14], "O22": [5.36, 8.09, 8.54], "O23": [0.26, 4.29, 3.61], "O24": [9.64, 9.71, 8.53], "O25": [5.68, 10.99, 4.35], "O26": [4.63, 3.5, 3.89], "O27": [6.1, 4.71, 1.46], "O28": [6.47, 1.17, 0.17], "O29": [2.71, 4.11, 1.88], "O30": [10.23, 8.82, 3.35], "O31": [8.55, 1.42, 9.38], "O32": [7.33, 10.29, 2.22], "O33": [3.77, 10.02, 7.43], "O34": [6.11, 7.77, 0.71], "O35": [7.59, 6.44, 2.45], "O36": [2.42, 8.8, 2.45], "O37": [0.41, 1.0, 9.59], "O38": [1.6, 11.02, 2.26], "O39": [7.51, 7.66, 5.13], "O40": [1.88, 4.78, 8.23], "O41": [8.64, 7.13, 0.03], "O42": [3.81, 5.35, 9.89], "O43": [2.73, 7.62, 7.74], "O44": [9.64, 6.5, 4.27], "O45": [8.19, 5.31, 6.35], "O46": [0.36, 5.3, 6.32], "O47": [4.0, 1.53, 8.75], "O48": [7.36, 9.68, 10.12], "O49": [9.75, 5.23, 1.09], "O50": [1.84, 1.57, 7.21], "O51": [6.51, 9.68, 6.74], "O52": [2.88, 5.04, 4.55], "O53": [3.11, 10.13, 4.9], "O54": [6.7, 5.86, 9.69], "O55": [5.56, 5.92, 6.8], "O56": [6.58, 1.99, 2.82], "O57": [8.51, 10.13, 4.84], "O58": [3.34, 1.38, 3.77], "O59": [4.65, 8.32, 5.73], "O60": [1.79, 7.45, 5.09], "O61": [7.66, 7.31, 7.89], "O62": [5.93, 3.48, 5.94], "O63": [0.57, 8.12, 0.8], "O64": [5.29, 8.68, 2.81], "O65": [2.96, 7.82, 10.3], "O66": [0.15, 3.09, 0.41], "O67": [2.66, 1.29, 0.13], "O68": [7.97, 4.11, 4.16], "O69": [9.87, 2.75, 5.64], "O70": [4.68, 1.25, 6.09], "O71": [1.31, 6.26, 2.64], "O72": [4.0, 6.35, 1.9], "Ti73": [6.78, 5.05, 8.0], "Ti74": [7.83, 5.43, 0.76], "Ti75": [2.17, 0.76, 5.47], "Ti76": [6.95, 7.91, 9.56], "Ti77": [10.16, 6.58, 10.28], "Ti78": [2.37, 7.3, 1.41], "Ti79": [5.65, 1.98, 4.56], "Ti80": [6.58, 2.72, 1.18], "Ti81": [0.74, 4.36, 1.75], "Ti82": [4.63, 4.91, 5.28], "Ti83": [11.09, 9.3, 1.92], "Ti84": [7.84, 5.87, 4.22], "Ti85": [0.95, 1.36, 0.87], "Ti86": [4.27, 4.63, 0.94], "Ti87": [-0.04, 2.32, 4.13], "Ti88": [3.79, 9.01, 8.99], "Ti89": [0.86, 6.01, 4.39], "Ti90": [5.02, 10.27, 5.98], "Ti91": [7.78, 0.33, 3.63], "Ti92": [4.69, 2.73, 7.41], "Ti93": [8.13, 3.26, 5.85], "Ti94": [9.2, 3.14, 9.23], "Ti95": [3.24, 10.59, 3.04], "Ti96": [9.7, 6.07, 7.18], "Ti97": [6.29, 7.83, 6.63], "Ti98": [2.78, 3.29, 3.62], "Ti99": [9.21, 8.47, 4.88], "Ti100": [2.35, 6.23, 9.11], "Ti101": [1.21, 3.59, 6.98], "Ti102": [0.48, 9.05, 8.02], "Ti103": [9.09, -0.21, 9.76], "Ti104": [2.06, 0.79, 8.9], "Ti105": [2.75, 8.54, 6.1], "Ti106": [5.65, 6.99, 2.47], "Ti107": [5.99, 9.63, 1.24], "Mn108": [4.68, 1.02, -0.04]}}, "gap_in_hse06_ev": 4.19, "gap_in_r2scan_ev": 2.93, "levels": [{"charges": "+1/0", "above_valence_edge_in_hse06_ev": 1.34, "below_conduction_edge_in_hse06_ev": 2.85, "above_valence_edge_in_r2scan_ev": 0.64, "notes_on_hse06": ["Here a carrier lies mainly on the film's atoms beyond the defect's first neighbours at charge +1, in a trap that the film has anyway or that the defect made."]}, {"charges": "0/−1", "above_valence_edge_in_hse06_ev": 2.35, "below_conduction_edge_in_hse06_ev": 1.84, "above_valence_edge_in_r2scan_ev": 2.16}, {"charges": "−1/−2", "above_valence_edge_in_hse06_ev": 3.03, "below_conduction_edge_in_hse06_ev": 1.15, "above_valence_edge_in_r2scan_ev": 2.56}], "vertical_levels": [{"from_charge": "0", "to_charge": "−1", "above_valence_edge_in_hse06_ev": 3.75, "below_conduction_edge_in_hse06_ev": 0.44}, {"from_charge": "−1", "to_charge": "0", "above_valence_edge_in_hse06_ev": 0.98, "below_conduction_edge_in_hse06_ev": 3.2}, {"from_charge": "−2", "to_charge": "−1", "above_valence_edge_in_hse06_ev": 1.6, "below_conduction_edge_in_hse06_ev": 2.58}], "u_by_charge_in_hse06_ev": {"−1": 0.69}, "states_in_hse06": [{"charge": "+1", "unpaired_electrons": 2, "carriers": "some trapped elsewhere in the film", "lowest_of_the_charges_tried_at_fermi_levels": "below 1.34 eV", "formation_energy_in_r2scan_ev": 3.38, "correction_included_in_hse06_ev": 0.0, "bonds_of_the_added_Mn": "O at 1.83, O at 1.85, O at 1.85, O at 1.87, O at 1.88, O at 1.88 Å", "atoms_with_most_spin": [{"atom": "Mn108", "spin": 2.81}, {"atom": "O13", "spin": -0.61, "from_the_added_atom_angstrom": 3.7, "bonds": "Ti at 1.89, Ti at 1.99 Å"}, {"atom": "O6", "spin": -0.38, "from_the_added_atom_angstrom": 4.9, "bonds": "Ti at 1.97, Ti at 1.98, Ti at 2.27 Å"}], "other_minima": [{"uncorrected_energy_over_this_in_hse06_ev": 0.0, "unpaired_electrons": 4}, {"uncorrected_energy_over_this_in_hse06_ev": 0.17, "unpaired_electrons": 2}], "unpaired_electrons_tried_in_either_method": [0, 2, 4], "starts": {"HSE06": 4, "r²SCAN": 13}, "largest_force_ev_per_angstrom": 0.038, "relaxed_positions_of_atoms_that_moved_over_0.15_angstrom": {"O2": [9.35, 5.2, 9.03], "O3": [4.7, 0.17, 1.71], "O4": [3.18, 3.65, 7.25], "O6": [7.76, 3.43, 7.79], "O7": [10.04, 7.69, 6.53], "O8": [0.33, 7.35, 8.89], "O11": [4.38, 10.22, 10.19], "O12": [5.71, 6.24, 4.02], "O13": [5.84, 3.78, 8.47], "O19": [4.78, 2.7, 0.59], "O24": [9.63, 9.81, 8.41], "O26": [4.78, 3.61, 3.64], "O27": [6.12, 4.54, 1.39], "O28": [6.4, 0.92, 0.18], "O30": [10.34, 8.9, 3.47], "O34": [6.11, 8.03, 0.71], "O35": [7.47, 6.47, 2.32], "O38": [1.83, 10.93, 2.29], "O40": [1.32, 5.19, 8.11], "O42": [3.67, 5.19, 9.79], "O44": [9.61, 6.59, 4.13], "O45": [8.55, 5.3, 6.58], "O46": [0.47, 5.11, 6.01], "O52": [3.1, 4.93, 4.72], "O55": [5.82, 5.9, 6.69], "O58": [3.52, 1.55, 3.96], "O62": [5.64, 3.45, 5.88], "O63": [0.56, 8.06, 0.96], "O64": [4.98, 8.87, 2.73], "O68": [7.74, 4.32, 4.33], "O69": [9.75, 2.7, 5.55], "O71": [1.44, 6.1, 2.66], "O72": [4.09, 6.34, 1.74], "Ti73": [7.07, 5.27, 7.97], "Ti79": [5.5, 2.01, 4.5], "Ti82": [4.85, 4.98, 5.04], "Ti84": [7.78, 6.06, 4.09], "Ti85": [1.09, 1.28, 0.94], "Ti91": [7.78, 0.35, 3.78], "Ti94": [9.39, 3.15, 9.34], "Ti95": [3.48, 10.21, 2.99], "Ti96": [10.13, 5.87, 7.34], "Ti103": [9.23, -0.14, 9.73], "Ti106": [5.55, 7.22, 2.35], "Ti107": [6.11, 9.96, 1.13]}}, {"charge": "0", "unpaired_electrons": 3, "carriers": "on or beside the defect", "lowest_of_the_charges_tried_at_fermi_levels": "above 1.34 eV and below 2.35 eV", "formation_energy_in_r2scan_ev": 4.02, "bonds_of_the_added_Mn": "O at 1.83, O at 1.84, O at 1.84, O at 1.87, O at 1.88, O at 1.88 Å", "atoms_with_most_spin": [{"atom": "Mn108", "spin": 2.81}], "unpaired_electrons_tried_in_either_method": [1, 3], "starts": {"HSE06": 2, "r²SCAN": 12}, "largest_force_ev_per_angstrom": 0.014, "relaxed_positions_of_atoms_that_moved_over_0.15_angstrom": {"O2": [9.35, 5.2, 9.02], "O3": [4.69, 0.17, 1.71], "O4": [3.1, 3.68, 7.26], "O7": [10.01, 7.71, 6.51], "O8": [0.29, 7.37, 8.89], "O11": [4.35, 10.21, 10.19], "O12": [5.7, 6.22, 4.01], "O13": [5.64, 3.89, 8.44], "O19": [4.76, 2.69, 0.59], "O24": [9.62, 9.81, 8.39], "O26": [4.78, 3.59, 3.65], "O27": [6.11, 4.54, 1.38], "O28": [6.37, 0.91, 0.17], "O30": [10.32, 8.9, 3.46], "O34": [6.09, 8.02, 0.72], "O35": [7.45, 6.45, 2.32], "O38": [1.81, 10.93, 2.28], "O40": [1.25, 5.23, 8.09], "O42": [3.61, 5.2, 9.8], "O44": [9.59, 6.59, 4.12], "O45": [8.48, 5.31, 6.57], "O46": [0.42, 5.13, 6.0], "O50": [1.78, 1.42, 7.17], "O52": [3.09, 4.92, 4.7], "O55": [5.78, 5.91, 6.67], "O58": [3.51, 1.52, 3.94], "O62": [5.62, 3.46, 5.9], "O63": [0.53, 8.06, 0.96], "O64": [4.97, 8.87, 2.73], "O68": [7.76, 4.31, 4.34], "O71": [1.42, 6.1, 2.66], "O72": [4.07, 6.34, 1.73], "Ti73": [6.94, 5.14, 7.99], "Ti82": [4.84, 4.98, 5.05], "Ti84": [7.76, 6.04, 4.09], "Ti89": [0.71, 6.03, 4.37], "Ti91": [7.77, 0.37, 3.77], "Ti92": [4.61, 2.76, 7.53], "Ti95": [3.44, 10.22, 2.98], "Ti96": [10.06, 5.89, 7.32], "Ti106": [5.54, 7.22, 2.34], "Ti107": [6.08, 9.95, 1.13], "Mn108": [4.55, 0.95, 0.01]}}, {"charge": "−1", "unpaired_electrons": 4, "carriers": "on or beside the defect", "lowest_of_the_charges_tried_at_fermi_levels": "above 2.35 eV and below 3.03 eV", "formation_energy_in_r2scan_ev": 6.18, "correction_included_in_hse06_ev": 0.06, "bonds_of_the_added_Mn": "O at 1.84, O at 1.88, O at 1.97, O at 2.00, O at 2.06, O at 2.16 Å", "atoms_with_most_spin": [{"atom": "Mn108", "spin": 3.67}], "other_minima": [{"uncorrected_energy_over_this_in_hse06_ev": 0.89, "unpaired_electrons": 2}], "unpaired_electrons_tried_in_either_method": [0, 2, 4], "starts": {"HSE06": 2, "r²SCAN": 15}, "largest_force_ev_per_angstrom": 0.035, "relaxed_positions_of_atoms_that_moved_over_0.15_angstrom": {"O3": [4.64, -0.15, 1.87], "O28": [6.43, 1.05, 0.3], "O47": [3.87, 1.62, 8.68]}}, {"charge": "−2", "unpaired_electrons": 5, "carriers": "on or beside the defect", "lowest_of_the_charges_tried_at_fermi_levels": "above 3.03 eV", "formation_energy_in_r2scan_ev": 8.74, "correction_included_in_hse06_ev": 0.18, "bonds_of_the_added_Mn": "O at 2.03, O at 2.09, O at 2.10, O at 2.10, O at 2.13, O at 2.14 Å", "atoms_with_most_spin": [{"atom": "Mn108", "spin": 4.5}], "other_minima": [{"uncorrected_energy_over_this_in_hse06_ev": 0.49, "unpaired_electrons": 3, "carriers": "some trapped elsewhere in the film"}], "unpaired_electrons_tried_in_either_method": [1, 3, 5], "starts": {"HSE06": 2, "r²SCAN": 12}, "largest_force_ev_per_angstrom": 0.032, "relaxed_positions_of_atoms_that_moved_over_0.15_angstrom": {"O3": [4.6, -0.15, 1.82], "O11": [4.64, 10.0, 10.22], "O19": [4.94, 2.87, 0.79], "O24": [9.72, 9.79, 8.43], "O27": [6.03, 5.05, 1.44], "O28": [6.61, 0.83, 0.47], "O32": [7.39, 10.16, 2.37], "O47": [3.84, 1.56, 8.66], "O48": [7.49, 9.65, 9.97], "O67": [2.53, 1.48, 0.1], "Ti79": [5.78, 1.98, 4.64], "Ti80": [6.67, 2.41, 1.16]}}]}